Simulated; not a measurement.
{"material": "amorphous SiO₂/largely crystalline HfO₂ with an oxide layer of 50% Sc and 50% V", "family": "dipole layers between amorphous silica and largely crystalline hafnia", "design": {"dopant": "Sc", "codopant": "V", "share": 50}, "added_cations_1e14_per_cm2": {"Sc": 3.63, "V": 3.63}, "method": "Learned potentials made this structure. NEP89 quenched the two films, and PET-MAD relaxed them, and then, with every mass set to 25 u, melted the middle of the stack at 5000 K, held it at 3200 K for 4.5 ps, cooled it to 1400 K in 9 ps and then to 100 K, and relaxed it. r²SCAN at 500 eV (PAW, Γ point, dipole correction) then relaxed it for up to 12 steps, towards 0.12 eV/Å. Atoms tagged 0 stayed where the potentials put them, and those tagged 2 moved as one body. The undoped stacks' and crystalline oxides' values were calculated beforehand in the DFT code, with the same PAW files. A threshold shift is the vacuum step of a blank, which is the same stack with a layer of HfO₂, less this stack's.", "check_against_measurements": "This method missed its check: for six elements, differences between mean shifts were 0.32 V off, where 0.25 was allowed and predicting no change gives 0.44. That supports a large change's direction, and not its size. The other quantities are unchecked. Measured with Sc alone, in other stacks: −0.05 V for a whole film of its oxide, with fixed charge taken out (Adachi et al., ECS Transactions 11(4), 157, 2007). No measured shift was compared for V.", "limits": "There is no silicon channel, gate metal or fixed charge, and the layer was put at the interface by hand. The potentials have no explicit long-range electrostatics. PET-MAD's energies favour large dipoles more than r²SCAN's do, so it probably exaggerates differences between layers. The slab's free faces can set its gap. The melt's height is fixed by an assumed volume for each oxide, which the added thickness mostly repeats.", "note": "This is one small glass. Its step scatters from glass to glass by 0.6 to 1.2 V, depending on the layer, so only the mean of many is a prediction. A state's shares are as the DFT code divides it among the atoms, and another division would give other shares.", "zero_of_the_shifts": "The blank only adds HfO₂ to HfO₂, which should shift nothing, yet its vacuum step lies 0.26 ± 0.05 V from that of the stack with no layer, for an unknown cause. So the zero of these shifts is unsure by about that much, and those from the blank were mostly more negative than the measured ones. This layer's mean shift is negative from the blank and positive from the stack with no layer, so the calculation doesn't show which way it moves a threshold.", "threshold_shift_of_all_cells_V": {"mean": -0.174, "standard_error": 0.071, "cells": 126, "mean_from_the_stack_with_no_layer": 0.092}, "r2SCAN": {"vacuum_step_hafnia_less_silica_eV": -2.08, "slab_gap_eV": 2.409, "highest_filled_state_shares": {"O": 0.95, "Si": 0.03, "Hf": 0.0, "V": 0.0, "Sc": 0.01}, "lowest_empty_state_shares": {"O": 0.28, "Si": 0.01, "Hf": 0.02, "V": 0.69, "Sc": 0.01}, "threshold_shift_V": 1.306, "largest_force_left_eV_per_angstrom": 0.026, "dopants": {"Sc": {"effective_coordination_number": 5.24, "oxygen_bond_angstrom": 2.102, "share_of_its_oxygens_on_Si": 0.52, "share_of_its_oxygens_on_Hf": 0.29}, "V": {"effective_coordination_number": 3.83, "oxygen_bond_angstrom": 1.722, "share_of_its_oxygens_on_Si": 0.28, "share_of_its_oxygens_on_Hf": 0.44}}, "Si_O_Si_bridges": 41, "oxygens_on_one_Si": 14, "O_O_bonds": 0}, "structure_from_the_learned_potentials": {"cell_angstrom": [10.5, 10.5, 30.0], "elements": "O O O O O O Si O O O O Si O Si O O O O O O Si Si O O O Si O O Si Si O O Si O O O Si Si O O O Si O Si O Si O O O O O Si Si Si O O Si Si O Si O Si O Si O O O Si O O O Si O O O Hf O O O Hf Hf Hf O O O Hf Hf O O O O O O O O O O O Hf O O Hf O Hf O Hf O O Hf Hf O O Hf O O Hf Hf Hf O O O O O Hf Hf Hf O O O O O O Hf O O O Hf Hf O O Hf Hf O O O O O V O Sc O O O Sc V O O O O V O O O Sc O V Sc O", "tags": "100011010110110101000100011010111101001101001011100110001101101100100010121122221211212212122221111112212112212121122112222121111212211211122212111111111111111111111111", "positions_angstrom": [[2.575, 8.721, 15.503], [0.661, 9.747, 8.471], [6.392, 0.08, 6.206], [7.056, 6.276, 8.096], [0.501, 5.363, 13.739], [6.651, 4.418, 10.084], [3.548, 4.322, 8.718], [3.016, 2.12, 15.406], [1.014, 5.761, 5.848], [1.925, 9.077, 10.771], [8.255, 5.854, 15.013], [2.032, 4.522, 6.147], [3.069, 6.904, 11.808], [7.732, 9.061, 9.857], [0.21, 8.219, 6.353], [8.845, 2.243, 9.791], [8.786, 9.761, 7.196], [3.579, 5.436, 9.836], [6.623, 9.384, 8.62], [3.448, 2.837, 9.365], [7.683, 5.137, 9.027], [7.384, 8.366, 12.756], [4.848, 4.446, 7.748], [6.923, 8.059, 6.27], [3.56, 4.6, 5.495], [9.89, 6.83, 9.672], [4.932, 4.872, 12.007], [0.083, 6.417, 8.259], [1.539, 10.244, 9.743], [8.781, 2.547, 8.22], [7.039, 8.357, 11.163], [2.326, 4.42, 11.956], [1.696, 7.744, 11.617], [5.56, 8.875, 16.067], [0.452, 0.403, 6.092], [1.741, 0.194, 13.894], [10.4, 6.648, 6.649], [6.131, 1.59, 6.773], [0.49, 6.958, 10.861], [6.342, 7.524, 13.623], [1.228, 3.154, 5.698], [1.657, 4.335, 13.421], [7.602, 1.926, 7.332], [0.953, 1.858, 6.659], [8.982, 8.141, 9.373], [5.069, 4.354, 6.142], [8.798, 5.722, 10.07], [8.082, 8.634, 15.808], [6.388, 2.579, 12.13], [2.431, 1.623, 7.268], [10.278, 2.245, 7.713], [1.668, 1.611, 14.66], [9.444, 1.106, 10.79], [3.51, 1.493, 8.461], [5.62, 2.829, 5.821], [5.017, 1.381, 7.927], [7.538, 4.593, 14.308], [6.362, 4.116, 11.676], [8.871, 6.285, 6.163], [3.521, 5.395, 11.44], [0.54, 0.807, 10.477], [7.275, 6.494, 6.504], [7.441, 4.826, 12.709], [1.512, 9.176, 14.396], [2.263, 4.556, 7.759], [8.531, 4.134, 8.088], [8.469, 10.369, 10.398], [10.399, 9.663, 7.025], [6.222, 5.468, 5.749], [3.064, 0.186, 9.27], [1.354, 8.154, 13.154], [7.186, 9.444, 7.085], [8.78, 9.352, 19.511], [4.015, 10.301, 24.493], [3.956, 6.601, 20.794], [7.59, 0.422, 19.069], [9.251, 2.654, 22.491], [7.511, 7.861, 24.447], [7.517, 10.303, 24.495], [5.762, 3.902, 24.075], [5.937, 3.114, 20.387], [7.514, 1.243, 22.97], [9.196, 1.493, 12.307], [8.929, 8.05, 13.284], [4.012, 2.608, 24.442], [3.756, 8.503, 17.048], [4.017, 6.488, 22.969], [9.264, 0.124, 22.681], [0.365, 3.679, 17.13], [4.011, 5.051, 24.501], [2.699, 9.253, 18.667], [2.257, 2.648, 22.49], [0.517, 5.048, 24.505], [9.259, 7.902, 22.49], [5.766, 0.125, 22.678], [5.96, 4.792, 14.934], [9.242, 6.074, 19.022], [0.298, 6.397, 16.589], [0.553, 5.412, 18.228], [5.874, 4.718, 18.98], [0.58, 7.22, 20.756], [5.766, 9.153, 24.067], [5.76, 2.651, 22.487], [3.938, 5.341, 18.99], [7.512, 5.052, 24.505], [9.427, 2.722, 20.354], [7.806, 4.002, 20.209], [0.507, 2.606, 24.446], [9.261, 3.902, 24.08], [4.123, 0.266, 19.359], [5.766, 5.372, 22.685], [3.838, 1.46, 20.918], [7.514, 6.491, 22.975], [0.378, 4.042, 20.136], [4.016, 3.955, 20.49], [2.268, 9.15, 24.068], [0.518, 6.485, 22.973], [2.164, 2.702, 17.124], [0.706, 1.533, 16.005], [2.273, 7.897, 22.483], [7.506, 2.609, 24.448], [4.021, 7.858, 24.441], [9.265, 5.376, 22.693], [2.435, 7.944, 20.247], [4.014, 1.239, 22.968], [9.165, 7.659, 20.328], [8.891, 0.668, 15.082], [3.999, 9.214, 20.78], [2.304, 4.134, 18.668], [0.522, 7.856, 24.44], [7.609, 1.453, 20.841], [2.266, 5.37, 22.683], [9.265, 9.154, 24.073], [8.171, 4.049, 17.421], [4.731, 7.311, 18.541], [0.515, 10.297, 24.498], [5.578, 7.968, 20.306], [2.175, 2.82, 20.379], [2.525, 1.588, 18.728], [2.262, 0.122, 22.679], [0.513, 1.238, 22.972], [2.263, 3.901, 24.075], [0.566, 1.545, 20.881], [5.767, 7.9, 22.483], [3.953, 4.21, 16.928], [7.341, 6.955, 20.784], [0.037, 8.967, 15.065], [7.632, 5.184, 18.468], [4.267, 0.118, 17.196], [6.591, 7.127, 15.527], [2.228, 6.608, 18.685], [9.101, 1.759, 18.547], [1.204, 2.801, 13.669], [7.556, 1.563, 13.381], [4.299, 5.013, 15.469], [5.77, 0.973, 14.83], [7.091, 6.444, 17.528], [7.156, 0.605, 17.068], [2.97, 4.742, 14.424], [5.76, 0.133, 16.215], [4.365, 6.626, 15.946], [7.471, 9.929, 13.354], [5.989, 9.624, 19.29], [10.088, 6.725, 14.783], [5.726, 1.678, 19.07], [8.844, 9.527, 14.652], [9.305, 2.374, 16.495], [8.113, 3.148, 14.75]]}, "structure_after_r2SCAN": {"cell_angstrom": [10.5, 10.5, 30.0], "elements": "O O O O O O Si O O O O Si O Si O O O O O O Si Si O O O Si O O Si Si O O Si O O O Si Si O O O Si O Si O Si O O O O O Si Si Si O O Si Si O Si O Si O Si O O O Si O O O Si O O O Hf O O O Hf Hf Hf O O O Hf Hf O O O O O O O O O O O Hf O O Hf O Hf O Hf O O Hf Hf O O Hf O O Hf Hf Hf O O O O O Hf Hf Hf O O O O O O Hf O O O Hf Hf O O Hf Hf O O O O O V O Sc O O O Sc V O O O O V O O O Sc O V Sc O", "tags": "100011010110110101000100011010111101001101001011100110001101101100100010121122221211212212122221111112212112212121122112222121111212211211122212111111111111111111111111", "positions_angstrom": [[2.249, 8.845, 15.385], [0.661, 9.747, 8.471], [6.392, 0.08, 6.206], [7.056, 6.276, 8.096], [0.197, 5.386, 13.525], [6.581, 4.471, 10.04], [3.548, 4.322, 8.718], [2.665, 2.197, 15.292], [1.014, 5.761, 5.848], [1.887, 9.125, 10.797], [7.956, 5.971, 14.943], [2.032, 4.522, 6.147], [2.978, 6.953, 11.834], [7.707, 9.055, 9.839], [0.21, 8.219, 6.353], [8.808, 2.225, 9.787], [8.786, 9.761, 7.196], [3.547, 5.502, 9.78], [6.623, 9.384, 8.62], [3.448, 2.837, 9.365], [7.683, 5.137, 9.027], [7.127, 8.425, 12.672], [4.848, 4.446, 7.748], [6.923, 8.059, 6.27], [3.56, 4.6, 5.495], [9.858, 6.817, 9.649], [4.764, 4.864, 11.962], [0.083, 6.417, 8.259], [1.522, 10.275, 9.74], [8.781, 2.547, 8.22], [6.904, 8.365, 11.076], [2.131, 4.516, 11.778], [1.608, 7.785, 11.601], [5.214, 9.048, 15.902], [0.452, 0.403, 6.092], [1.398, 0.272, 13.763], [10.4, 6.648, 6.649], [6.131, 1.59, 6.773], [0.454, 6.973, 10.824], [6.05, 7.603, 13.506], [1.228, 3.154, 5.698], [1.398, 4.408, 13.208], [7.602, 1.926, 7.332], [0.953, 1.858, 6.659], [8.938, 8.116, 9.362], [5.069, 4.354, 6.142], [8.793, 5.698, 10.081], [7.754, 8.743, 15.747], [6.244, 2.613, 12.007], [2.431, 1.623, 7.268], [10.278, 2.245, 7.713], [1.344, 1.715, 14.485], [9.403, 1.101, 10.794], [3.51, 1.493, 8.461], [5.62, 2.829, 5.821], [5.017, 1.381, 7.927], [7.233, 4.705, 14.261], [6.208, 4.159, 11.599], [8.871, 6.285, 6.163], [3.394, 5.455, 11.373], [0.505, 0.826, 10.479], [7.275, 6.494, 6.504], [7.23, 4.894, 12.66], [1.18, 9.266, 14.288], [2.263, 4.556, 7.759], [8.531, 4.134, 8.088], [8.465, 10.329, 10.424], [10.399, 9.663, 7.025], [6.222, 5.468, 5.749], [3.064, 0.186, 9.27], [1.094, 8.172, 13.101], [7.186, 9.444, 7.085], [8.276, 9.616, 19.36], [3.493, 10.627, 24.325], [3.453, 6.89, 20.638], [7.095, 0.679, 18.913], [8.73, 2.98, 22.323], [6.989, 8.187, 24.279], [6.995, 10.63, 24.327], [5.24, 4.228, 23.907], [5.427, 3.365, 20.208], [6.992, 1.57, 22.802], [9.083, 1.488, 12.307], [8.658, 8.122, 13.228], [3.491, 2.934, 24.274], [3.42, 8.713, 16.911], [3.496, 6.814, 22.801], [8.742, 0.45, 22.513], [-0.109, 3.832, 16.995], [3.49, 5.378, 24.333], [2.264, 9.478, 18.464], [1.736, 2.974, 22.322], [-0.004, 5.374, 24.337], [8.737, 8.228, 22.322], [5.244, 0.451, 22.51], [5.653, 4.922, 14.866], [8.791, 6.323, 18.85], [-0.013, 6.523, 16.364], [0.088, 5.613, 18.042], [5.383, 4.933, 18.803], [0.067, 7.527, 20.605], [5.245, 9.479, 23.899], [5.238, 2.978, 22.319], [3.455, 5.582, 18.835], [6.99, 5.379, 24.337], [8.926, 2.998, 20.189], [7.313, 4.287, 20.063], [-0.014, 2.932, 24.278], [8.739, 4.229, 23.912], [3.631, 0.517, 19.18], [5.244, 5.698, 22.517], [3.344, 1.743, 20.736], [6.992, 6.818, 22.807], [-0.101, 4.292, 19.952], [3.502, 4.234, 20.338], [1.746, 9.476, 23.9], [-0.004, 6.812, 22.804], [1.731, 2.908, 16.924], [0.313, 1.754, 15.78], [1.752, 8.223, 22.315], [6.985, 2.936, 24.28], [3.499, 8.185, 24.273], [8.744, 5.702, 22.525], [1.926, 8.215, 20.069], [3.492, 1.565, 22.8], [8.659, 7.918, 20.146], [8.546, 0.752, 15.02], [3.492, 9.493, 20.61], [1.836, 4.364, 18.452], [0.001, 8.182, 24.271], [7.079, 1.746, 20.674], [1.744, 5.696, 22.514], [8.743, 9.481, 23.905], [7.719, 4.273, 17.312], [4.278, 7.52, 18.4], [-0.006, 10.623, 24.33], [5.078, 8.238, 20.159], [1.679, 3.074, 20.188], [2.039, 1.816, 18.546], [1.74, 0.448, 22.511], [-0.009, 1.564, 22.804], [1.742, 4.228, 23.907], [0.062, 1.823, 20.717], [5.245, 8.227, 22.315], [3.557, 4.349, 16.775], [6.838, 7.223, 20.62], [-0.278, 9.065, 14.979], [7.165, 5.402, 18.348], [3.888, 0.311, 17.016], [6.249, 7.253, 15.42], [1.732, 6.826, 18.581], [8.626, 1.984, 18.426], [0.992, 2.864, 13.413], [7.366, 1.617, 13.27], [3.964, 5.15, 15.338], [5.43, 1.108, 14.614], [6.639, 6.684, 17.421], [6.735, 0.827, 16.908], [2.66, 4.85, 14.268], [5.374, 0.31, 16.019], [4.022, 6.766, 15.809], [7.192, 9.989, 13.269], [5.496, 9.881, 19.145], [9.804, 6.791, 14.54], [5.227, 1.941, 18.882], [8.531, 9.613, 14.595], [8.898, 2.521, 16.373], [7.78, 3.243, 14.696]]}, "run_times": ["melt and quench of 2 cells with the learned potential PET-MAD, 64 runs (168 atoms): 1,994 to 5,073 s each on 4 vCPUs (AMD EPYC, Intel Xeon).", "r²SCAN relaxation, 128 runs (168 atoms): 128 to 999 s each on 16 vCPUs (AMD EPYC, Intel Xeon).", "HSE06 single point, 4 runs (168 atoms): 721 to 1,553 s each on 16 vCPUs (AMD EPYC, Intel Xeon)."]}